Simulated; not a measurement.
{"series": "Permittivity and gap: anatase TiO₂ with 2 Al for Ti and 1 O vacancy in 8 formula units, in the lowest arrangement found, as a (hkl) film at 0% biaxial strain", "what_changes": "the film's plane", "about": "These values are gathered from the members' own records, and the series may have further members that aren't given here. A pair of members is compared in the methods that have both. The methods disagree on it if two put it in opposite orders, each by more than any stated margin, and it's otherwise too close to tell if one is within that margin. Signs are counted likewise. A percentage is null where the mean size is within the margin. Agreement between methods doesn't show that they're right.", "quantities": [{"quantity": "1000 over the static permittivity normal to the film", "methods_and_checks": ["DFT in VASP at 0 K, in small ordered cells, from structures that the learned potential PET-MAD proposed. Each functional has its own relaxations. A ferroelectric cell's permittivity is that of one frozen domain. So a dopant or strain that makes it more polar can lower it here, and yet raise it at room temperature, by bringing the Curie point nearer. No such permittivity has a check against measurements. Of the checks against measurements that bear on such cells, r²SCAN+rVV10 passed 1 and missed 4, as the members' records say. It missed the check of changes with doping and alloying. A doped cell is one arrangement in one shape of cell, either of which can decide the sign of a change."], "members": [{"note": "Its own record lists a doubt."}, {"note": "Its own record lists a doubt."}]}, {"quantity": "1000 over the mean static permittivity", "methods_and_checks": ["DFT in VASP at 0 K, in small ordered cells, from structures that the learned potential PET-MAD proposed. Each functional has its own relaxations. A ferroelectric cell's permittivity is that of one frozen domain. So a dopant or strain that makes it more polar can lower it here, and yet raise it at room temperature, by bringing the Curie point nearer. No such permittivity has a check against measurements. Of the checks against measurements that bear on such cells, r²SCAN+rVV10 passed 1 and missed 4, as the members' records say. It missed the check of changes with doping and alloying. A doped cell is one arrangement in one shape of cell, either of which can decide the sign of a change."], "members": [{"note": "Its own record lists a doubt."}, {"note": "Its own record lists a doubt."}]}, {"quantity": "the permittivity between fields of ±1 MV/cm normal to the film", "methods_and_checks": ["DFT in VASP at 0 K, in small ordered cells, from structures that the learned potential PET-MAD proposed. Each functional has its own relaxations. Of the checks against measurements that bear on such cells, r²SCAN+rVV10 passed none and missed 1, as the members' records say. A doped cell is one arrangement in one shape of cell, either of which can decide the sign of a change."], "members": [{"note": "Its own record lists a doubt."}, {"note": "Its own record lists a doubt."}]}, {"quantity": "the gap, in eV", "methods_and_checks": ["DFT in VASP at 0 K, in small ordered cells, from structures that the learned potential PET-MAD proposed. Each functional has its own relaxations, but for the hybrids and any G₀W₀, which are on the r²SCAN+rVV10 structures. Of the checks against measurements that bear on such cells, HSE06 passed 1 and missed none, as the members' records say. A doped cell is one arrangement in one shape of cell, either of which can decide the sign of a change."], "members": [{"note": "Its own record lists a doubt.", "r²SCAN+rVV10": 3.17, "PBEsol": 2.77, "LDA": 2.75, "HSE06": 4.42, "dielectric-dependent hybrid": 4.48}, {"note": "Its own record lists a doubt.", "r²SCAN+rVV10": 3.17, "PBEsol": 2.77, "LDA": 2.75, "HSE06": 4.42, "dielectric-dependent hybrid": 4.48}]}]}